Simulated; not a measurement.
{"formula": "HfAl4C4", "space_group": "P-3m1", "property": "dilute substitutional solute", "of": {"solute": "Co"}, "method": {"name": "r²SCAN supercell, relaxed in a fixed cell and corrected for its strain", "program": "dft", "known_error": "In pure non-magnetic metals, plain r²SCAN missed 22 measured heats of solution by 0.13 eV on average and up to 0.5, 32 changes of volume by 0.6 Å³ and up to 3.8, with transition metals' the worst, and 18 bindings with a vacancy by 0.07 eV and up to 0.2, and all three heats at saturation were 0.3 to 0.7 eV too high; no compound was checked."}, "notes": ["An element's sites are numbered in the order in which the structure lists them.", "The values leave out spin–orbit coupling."], "structure": {"cell": {"a": 3.326, "c": 21.924}, "sites": [["Hf", "2d", "1/3", "2/3", 0.0608], ["Al", "2c", 0, 0, 0.165], ["Al", "2c", 0, 0, 0.3514], ["Al", "2d", "1/3", "2/3", 0.5454], ["Al", "2d", "1/3", "2/3", 0.7322], ["C", "1a", 0, 0, 0], ["C", "1b", 0, 0, 0.5], ["C", "2c", 0, 0, 0.2531], ["C", "2d", "1/3", "2/3", 0.6328], ["C", "2d", "1/3", "2/3", 0.8768]], "relaxed_in": "r²SCAN", "starting_structure": "a calculated one from the Materials Cloud three-dimensional crystals database, as copied in the data set Massive Atomic Diversity"}, "values": {"replaces": "Al", "site": ["Al", "2c", 0, 0, 0.165], "heat_of_solution_from_its_element_eV": 1.91, "chemical_potential_of_the_replaced_atom_for_that_heat_from_its_element_eV": -0.39, "heat_of_solution_at_saturation_eV": 2.6, "change_of_volume_Å3_per_solute_atom": -1.4, "solute_moment_μB": 1.9}, "ground_state": {"method": "r²SCAN", "program": "dft", "energy_above_hull_meV_per_atom": 12, "magnetic_order": "none"}, "notes_on_the_results": {"notes": ["One atom of Co took the place of one of Al or C or Hf in a supercell of 126 atoms that repeats every 8.8 Å, and the atoms were relaxed in the fixed cell. Each of ten unlike sites was calculated.", "Its heat of solution on Al1 is 1.91 eV, counted from ferromagnetic fcc Co (space group Fm-3m, lower in r²SCAN than its usual form). That is for the growth of the host that favours the solute most, with a chemical potential, counted from the element at 0 K, of −0.39 eV for Al, in equilibrium with elemental C and solid Al₄C₃ from the Materials Project. The heat would be 2.11 eV on Al2, 2.14 eV on Al4, 2.20 eV on Al3, 2.26 eV on C3, 2.31 eV on C2, 2.53 eV on C5, 3.10 eV on Hf, 3.30 eV on C4 and 4.19 eV on C1, in the growth that favours each. At saturation the heat on Al1 is 2.60 eV, with chemical potentials, counted from the elements at 0 K, of −0.69 eV for Co and −0.39 eV for Al, in equilibrium with elemental C, solid Al₄C₃ from the Materials Project and solid CoAl from the Materials Project. The higher the heat at saturation, the less dissolves. r²SCAN puts the magnetic metal Co too low in energy beside many of its compounds, so a heat that is counted from it may be some tenths of an eV too high, above all where the solute loses its moment.", "With the Co on Al1, relaxing moves the nearest atoms: 4 C by under 0.01 Å on average. The Co ends 0.09 Å off the site, and as nearest neighbours has 4 C at 1.96 to 2.11 Å. By the cell's stress and the host's bulk modulus, each atom of Co would shrink the crystal by 1.4 Å³, or 12% of a mean atom's volume. The Co has a moment of 1.90 μB. A real solute's may fluctuate or be screened, which this calculation can't show, and its size and heat depend on it. The cell has a net moment of 2.29 μB, along the solute's. The host's largest moments, up to 0.12 μB, are on 1 C at 1.9 Å from the solute's site.", "On Al2 the Co would change the volume by −4.1 Å³, has next to no moment, and has 4 C at 1.87 to 1.94 Å. On Al4 it would change the volume by −4.5 Å³, has next to no moment, and has 4 C at 1.86 to 1.97 Å. On Al3 it would change the volume by −0.5 Å³, has a moment of 2.27 μB, and has 4 C at 1.87 to 2.28 Å. On C3 it would change the volume by +2.2 Å³, ends 2.03 Å off the site, has a moment of 1.49 μB, and has 4 C at 2.20 to 2.53 Å and 6 Al at 2.22 to 2.57 Å. On Hf it would change the volume by −6.0 Å³, has next to no moment, and has 6 C at 2.18 to 2.51 Å.", "No site between the atoms was calculated. Each cell was relaxed again after the Co had been pushed 0.3 Å off its place, so that no symmetry could hold it. That lowered the cell's energy by 0.05 eV for the lone Co on Al3 and 1.30 eV for the lone Co on C2, and the results above are for those forms. A lower form may still have been missed. Zero-point motion and the entropy of vibrations are left out."]}, "run_times": {"this_property": ["Choice of a supercell, 2 runs: 2 s each on 16 vCPUs (AMD EPYC).", "r²SCAN single point (18 atoms, 784 k-points): 49 s on 16 vCPUs (AMD EPYC).", "r²SCAN single point, 20 runs: from 45 s (18 atoms, 784 k-points) to 20 min (126 atoms, 112 k-points, spin-polarised) on 16 vCPUs (AMD EPYC), summing to 83 min.", "r²SCAN single point, 6 runs (126 atoms, 112 k-points, spin-polarised): 7.9 to 20 min each on 32 vCPUs (AMD EPYC), summing to 62 min.", "r²SCAN relaxation in a fixed cell, 49 runs (126 atoms, 12 k-points): from 43 s (4 steps) to 8.3 min (spin-polarised, 11 steps) on 16 vCPUs, summing to 2.6 h.", "Together these used 98 vCPU-hours.", "Its runs, timed or not, include those on the perfect crystal, but not any shared ones behind its elements' energies and its competing phases."]}}